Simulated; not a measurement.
{"formula": "BaCu2SnSe4", "space_group": "Ama2", "property": "piezoelectric response", "method": {"name": "r²SCAN+rVV10, from the Berry phases and stresses of strained cells, the Born charges and the vibrations at Γ, at 0 K, with the response to a field in r²SCAN", "program": "dft", "known_error": "In our tests of r²SCAN on three crystals like wurtzite, d₃₃ was 2 to 20% from the measured one, and a soft crystal's coefficients, or those whose electrons' and atoms' parts largely cancel, can be much further off."}, "notes": ["The coefficients are the independent ones of one domain, in Voigt's notation, with x along a and y in the plane of a and b. e is for a held strain, and d for a free crystal. Both change sign in the inverted crystal.", "The values leave out spin–orbit coupling.", "The remaining notes are on the crystal's structure and ground state.", "r²SCAN+rVV10 puts Cu's and Ag's filled d levels too high, so such a compound's gap is typically 0.6 to 1.1 eV too narrow, and can close."], "values": {"largest_longitudinal_e_C_per_m2": 0.17, "largest_longitudinal_d_pC_per_N": 3.5, "largest_shear_d_pC_per_N": 9.9, "size_of_hydrostatic_d_pC_per_N": 3.7, "largest_longitudinal_g_mV_m_per_N": 32.4, "largest_thickness_coupling_k2_percent": 0.4, "largest_shear_thickness_coupling_k2_percent": 0.8, "largest_clamped_film_e31f_C_per_m2": 0.34, "largest_harvesting_figure_GPa": 1.0, "e_C_per_m2": {"e15": -0.05, "e24": -0.04, "e31": 0.07, "e32": -0.34, "e33": -0.02}, "d_pC_per_N": {"d15": -2.3, "d24": -2.3, "d31": 3.0, "d32": -6.8, "d33": 0.2}, "elastic_constants_GPa": {"C11": 85.6, "C12": 28.3, "C13": 35.7, "C22": 63.0, "C23": 20.7, "C33": 86.4, "C44": 19.2, "C55": 23.4, "C66": 21.9}}, "structure": {"cell": {"a": 11.031, "b": 11.232, "c": 6.745}, "sites": [["Ba", "4a", 0, 0, 0], ["Cu", "8c", 0.1297, 0.2201, 0.404], ["Sn", "4b", 0.25, 0.3514, 0.9044], ["Se", "4b", 0.25, 0.062, 0.253], ["Se", "4b", 0.25, 0.3901, 0.2763], ["Se", "8c", 0.0693, 0.2443, 0.7461]], "relaxed_in": "r²SCAN+rVV10", "starting_structure": "a measured one from the Crystallography Open Database"}, "ground_state": {"method": "r²SCAN+rVV10", "program": "dft", "energy_above_hull_meV_per_atom": 4, "magnetic_order": "none"}, "notes_on_the_results": {"notes": ["The longitudinal e is largest in size along (x, y, z) = (0.00, 0.81, 0.59), at −0.17 C/m². Of that, +0.18 comes from the electrons with the atoms held, and −0.35 from the atoms' shifts.", "A plate's most nearly longitudinal thickness vibration has a coupling k² of up to 0.4%, with the plate's normal along (x, y, z) = (0.00, 0.84, 0.54). Along it, the static permittivity with the cell held is 12.0, and the stiffness against stretching is 63 GPa. A shear thickness vibration's k² is up to 0.8%, with the normal along (x, y, z) = (0.00, 0.56, 0.83). Its motion is along (x, y, z) = (0.00, 0.91, −0.41), with an e of 0.15 C/m² in size and a stiffness at zero field of 24.5 GPa. The static permittivity along that normal is 12.5.", "In a film that its substrate holds in the plane, the transverse coefficient e₃₁,f, which is the charge on its faces for a stretch in the plane, is up to 0.34 C/m² in size, with the film's normal along c. With that normal, e₃₁,f is −0.34 C/m² for a stretch along (x, y, z) = (0.00, 1.00, 0.00), against +0.08 for one across that. Of the −0.34, +0.16 comes from the electrons with the atoms held, and −0.50 from the atoms' shifts. The harvesting figure e₃₁,f²/ε is up to 1.0 GPa, with the normal along c, where the film's relative permittivity is 12.8.", "In size, the largest longitudinal d is 3.5 pC/N, along (x, y, z) = (0.00, 0.82, 0.57). The largest voltage coefficient g of a plate with electrodes on its faces, which is d over the free crystal's permittivity, both along its normal, is 32.4 mV m/N, along (x, y, z) = (0.00, 0.83, 0.56). The largest shear coefficient of any cut is 9.9 pC/N in size, with the field along c, and the shear in the plane normal to the field. The hydrostatic coefficient, which is the polarisation that an equal pressure on all sides gives, is 3.7 pC/N in size. For a field along the polar axis, in whichever sense gives the larger result, the least of the three principal strain coefficients is −3.0 pC/N."]}, "run_times": {"this_property": ["r²SCAN+rVV10 finite-difference Γ-point phonons with their ground state (16 atoms, 75 k-points): 6.1 min on 16 vCPUs (AMD EPYC).", "r²SCAN DFPT permittivity and Born charges with their ground state (16 atoms, 75 k-points, 144-point k-mesh for the density and further k-points of its own for the field's response): 19 min on 4 vCPUs (Intel Xeon 6975P-C).", "r²SCAN+rVV10 single point with Berry-phase polarisation, 6 runs (16 atoms, 196 k-points): 2.1 to 4.6 min each on 16 vCPUs (AMD EPYC), summing to 17 min.", "r²SCAN+rVV10 single point with Berry-phase polarisation (16 atoms, 196 k-points): 18 s on one H100 GPU.", "Together these used 7.6 vCPU-hours and 18 s of an H100."]}}